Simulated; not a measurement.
{"formula": "CsAlVO(PO4)2·H2O", "space_group": "P2_1/c", "property": "effective masses", "method": {"name": "r²SCAN+U without spin–orbit coupling or phonons, as the bare bands' conductivity masses, averaged over each edge's carriers at 300 K", "program": "The DFT code and BoltzTraP2 26.3.1"}, "notes": ["A carrier's mass is the harmonic mean over directions.", "The distance to the next band is the least at one k-point, among the states within 0.1 eV of the edge.", "The moments are held in their order, which a real crystal may have lost at 300 K. Another order, even of nearly the same energy, can halve or double a heavy mass.", "Values are capped at 50 mₑ. A heavier mass is only rough, and the interpolation's noise can make it far too light.", "These masses can depend strongly on the U, and with the same U two codes differed by a quarter in one of our tests. Real carriers in such a crystal may hop as small polarons, which are left out.", "Coordinates of k are in the reciprocal axes of the conventional cell.", "The remaining notes are on the crystal's structure and ground state.", "r²SCAN+U can choose the wrong magnetic order, or give one to a crystal that really has none.", "A U can give moments to a compound with one d electron that really has none, as it does the metal SrVO₃, and VO₂, whose ions really pair."], "caution": "Some of these results are doubtful; see the notes after them.", "structure": {"cell": {"a": 8.033, "b": 8.102, "c": 14.22, "beta": 106.65}, "sites": [["Cs", "4e", 0.171, 0.03, 0.2909], ["Al", "4e", 0.2148, 0.0354, 0.9673], ["V", "4e", 0.2868, 0.5538, 0.1418], ["H", "4e", 0.4751, 0.1462, 0.4989], ["H", "4e", 0.4728, 0.2238, 0.5989], ["P", "4e", 0.0063, 0.2229, 0.5406], ["P", "4e", 0.4975, 0.1074, 0.8542], ["O", "4e", 0.0621, 0.6185, 0.4213], ["O", "4e", 0.1011, 0.2205, 0.9654], ["O", "4e", 0.1343, 0.1451, 0.6303], ["O", "4e", 0.1465, 0.6109, 0.0064], ["O", "4e", 0.206, 0.6718, 0.2067], ["O", "4e", 0.3389, 0.0547, 0.8872], ["O", "4e", 0.3441, 0.5045, 0.5864], ["O", "4e", 0.4594, 0.1215, 0.5629], ["O", "4e", 0.4671, 0.0684, 0.7466], ["O", "4e", 0.4728, 0.7088, 0.122]], "relaxed_in": "r²SCAN+U (U = 1 eV on V)", "starting_structure": "a calculated one from the Materials Project"}, "values": {"electron_mass_mₑ": "over 50", "electron_masses_by_direction_mₑ": {"at 21° from [101]": "over 50", "at 11° from [10−1]": "over 50", "along b": "over 50"}, "electron_density_of_states_mass_mₑ": 32, "effective_density_of_conduction_states_at_300_K_per_cm3": 4.6e+21, "conduction_bottom_at": "zone-boundary point k = (0, 0.5, 0)", "distance_to_the_next_conduction_band_of_its_spin_eV": 0.0, "hole_mass_mₑ": "over 50", "hole_masses_by_direction_mₑ": {"at 23° from [101]": "over 50", "along b": "over 50", "at 9° from [10−1]": "over 50"}, "hole_density_of_states_mass_mₑ": 22, "effective_density_of_valence_states_at_300_K_per_cm3": 2.5e+21, "valence_top_at": "zone-boundary point k = (0.5, 0.5, 0)", "distance_to_the_next_valence_band_of_its_spin_eV": 0.0}, "ground_state": {"method": "r²SCAN+U", "program": "dft", "energy_above_hull_meV_per_atom": 0, "magnetic_order": "antiferromagnetic", "kind_of_order_is_decided_in_this_method": false}, "notes_on_the_results": {"notes": ["The conduction band comes within 0.02 eV of its bottom at the zone-boundary point k = (0.5, 0.5, 0) too.", "Electrons, whose edge lies at the zone-boundary point k = (0, 0.5, 0): 330 mₑ at 21° from [101], 2500 at 11° from [10−1] and 2900 along b, with a harmonic mean of 800. Their band comes within 0.02 eV of that edge at the zone-boundary point k = (0.5, 0.5, 0), where the gap counts as direct. Their density-of-states mass, with all bands and valleys, is 32.4 mₑ. At the edge's own wavevector, the next band of its spin lies 0.01 eV higher. Among the states within 0.1 eV of the edge, that vertical distance falls to zero.", "Holes, whose edge lies at the zone-boundary point k = (0.5, 0.5, 0): 53 mₑ at 23° from [101], 260 along b and 1200 at 9° from [10−1], with a harmonic mean of 130. Their density-of-states mass, with all bands and valleys, is 21.8 mₑ. At the edge's own wavevector, the next band of its spin lies 0.02 eV lower. Among the states within 0.1 eV of the edge, that vertical distance falls to zero.", "The interpolation failed our checks on a uniform k-mesh of 75 points, so these masses are from one of 450, with any finer points near the band edges.", "The remaining notes are on the crystal's structure and ground state.", "The magnetic order is undecided, since the lowest states are too close to rank with confidence.", "The gap depends on the order: in r²SCAN+U and on the same k-points, another state, with a net moment of 0.5 μB per formula unit, has a gap that is 0.11 eV narrower."], "on_the_method": {"known_error": "We have no test on magnets or on bands as narrow as its electrons' and holes', whose masses depend strongly on the functional and the U, and whose real carriers often hop as small polarons."}}, "run_times": {"this_property": ["r²SCAN+U single point with band energies, 15 runs (68 atoms, 48 k-points, spin-polarised): from 79 s (bands at 1 k-point) to 16 min (bands at 320 k-points) on 16 vCPUs, summing to 2.0 h.", "BoltzTraP2, band interpolation and Boltzmann transport, 3 runs (68 atoms, 12 bands): from 3 s (24 irreducible k-points) to 9 s (323 irreducible k-points) on 4 vCPUs (AMD EPYC), summing to 15 s.", "Together these used 32 vCPU-hours."]}}